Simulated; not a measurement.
{"formula": "TiRh", "space_group": "Pm-3m", "property": "optical response and colour of a metal", "method": {"name": "r²SCAN", "program": "dft", "known_error": "In our tests on 21 metals, its reflectance near 633 nm missed the measured one by 4 percentage points in the median, but by 19 to 28 in copper, TiN and AuAl₂, and in an earlier test by 38 in VN."}, "notes": ["The spectrum is that of independent particles, without local fields or spin–orbit coupling. The free electrons' damping isn't calculated, but taken as 0.1 eV. The transitions between bands are smeared by 0.1 eV, and their lifetimes, which would smooth peaks and dips, are left out.", "A reflectance is a flat surface's at normal incidence, and the colour is that of its mirror reflection in daylight. They and ε are means over polarisations. The film is free-standing and has that mean ε, and the sunlight is AM1.5G. The sphere is far smaller than the wavelength, and a value for a range is a mean over photon energy. The dip is the lowest clear local minimum from 390 to 750 nm, and its place is only rough.", "The lowest plasmon is taken as the first energy at which ε₁ rises through zero with an ε₂ under 2, or under 5 if that zero is sharp. The strongest peak of energy loss can lie far higher. Over 8 eV ε₁ often grazes zero, so the plasmon can be many eV wide, and another zero could have counted. Its energy hasn't been tested against measurement.", "The remaining notes are on the crystal's structure and ground state.", "A real form can lie above another if it is made at high pressure or temperature. DFT can also misrank two forms, as r²SCAN puts rutile above anatase, and hcp Co above bcc."], "values": {"unscreened_plasma_energy_of_free_electrons_eV": 6.21, "lowest_plasmon_eV": 10.81, "interband_onset_eV": null, "reflectance_percent": {"450 nm": 44, "550 nm": 41, "633 nm": 38, "650 nm": 37}, "permittivity_at_633_nm": {"ε1": 6.2, "ε2": 11}, "dip_in_reflectance": {"wavelength_nm": 650, "reflectance_percent": 37}, "interband_ε2": {"0.5 eV": 50, "0.75 eV": 15, "1 eV": 9.3, "1.25 eV": 9.0, "1.5 eV": 10, "2 eV": 10, "3 eV": 20, "5 eV": 13}, "colour_CIELAB": {"L*": 70, "a*": -2, "b*": -5, "C*": 5}, "sunlight_absorbed_by_an_opaque_piece_percent": 44, "daylight_through_a_10_nm_film_percent": 32, "absorption_of_a_small_sphere_in_water_um2_per_um3": {"400 to 700 nm": 9.7, "700 to 1350 nm": 9.4}, "mean_interband_ε2_from_800_to_2500_nm": 15}, "structure": {"cell": {"a": 3.09}, "sites": [["Ti", "1a", 0, 0, 0], ["Rh", "1b", 0.5, 0.5, 0.5]], "relaxed_in": "r²SCAN", "starting_structure": "a calculated one from the Materials Project"}, "ground_state": {"method": "r²SCAN", "program": "dft", "energy_above_hull_meV_per_atom": 46, "magnetic_order": "none"}, "notes_on_the_results": {"notes": ["The mean ε₁ first rises through zero at 1.64 eV, but with an ε₂ of 11 that is too damped to count as a plasmon. The lowest zero that is sharp, or has little loss, is the plasmon at 10.81 eV.", "Up to 8 eV, the mean ε₂ of the transitions between bands has a local peak of 28 at 3.9 eV. It is already over 1 at 0.3 eV, the lowest energy that is looked at, so no onset is given. A clear window, in which it stays under 1 just above the plasmon, is looked for only where the plasmon lies under 5 eV.", "Between 0.5 and 5 eV, a small sphere of it in water absorbs with its most prominent peak at 1.62 eV, where its cross-section for each volume is 15 μm² per μm³ and ε is −0.51 + 11i. By 5 eV that cross-section has risen further, to 36. The sphere's plasmon needs ε₁ near −3.5 and a small ε₂.", "The remaining notes are on the crystal's structure and ground state.", "The crystal lies 46 meV per atom above another structure of this formula, one built by analogy with a form of ZrRh, in space group Cmcm."]}, "run_times": {"this_property": ["r²SCAN single point with independent-particle optics (2 atoms, 2,048 k-points, 20 empty bands): 9 s on 4 vCPUs (AMD EPYC)."]}}